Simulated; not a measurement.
{"formula": "Na3LiSn2O6", "space_group": "C2/m", "property": "relaxed structure and formation energy", "method": {"name": "r²SCAN", "program": "dft", "known_error": "On oxides and halides in our tests, it missed measured formation enthalpies by 0.07 eV per atom and volumes by 1% on average. Its competing phases and elements may have used any of our builds. Put on one zero, their energies agreed within 0.13 meV per atom in nine of ten, but about one magnetic run in fifty ended in another state."}, "notes": ["A learned potential took the relaxation's first steps, and DFT finished it. No distortion of lower symmetry was looked for, except any that an order of spins or orbitals brings, so the crystal may be unstable against one.", "The values with spin–orbit coupling rest on a further run, with no atom moved. All the others leave it out.", "The hull is built from a list of measured and predicted phases of these elements, in the same method. Most of those were relaxed by a learned potential and then loosely by DFT, which in a few left the potential's cell as it was.", "A label such as Na1 counts that element's sites, in the structure's order.", "The formation energy is relative to bcc Na, bcc Li, grey Sn and O₂ molecules.", "The gap in r²SCAN is typically 20 to 30% too narrow, by our tests."], "values": {"formation_energy_eV_per_atom": -1.947, "energy_above_hull_meV_per_atom": 20, "cohesive_energy_eV_per_atom": 4.31, "band_gap_eV": 3.52, "gap_is_direct": false, "least_direct_gap_eV": 3.69, "density_g_per_cm3": 4.9, "volume_Å3_per_atom": 11.56, "magnetic_order": "none", "formation_energy_with_spin_orbit_eV_per_atom": -1.943, "band_gap_with_spin_orbit_eV": 3.53, "least_direct_gap_with_spin_orbit_eV": 3.69, "dimensions_of_bonding": 3, "is_polar": false, "nearest_neighbours_Å": {"Li–O": 2.05, "Sn–O": 2.07, "Na–O": 2.32}, "neighbours": {"Na1": "6 O (4 at 2.32 and 2 at 2.42 Å) [NaO₆ octahedron, angles 82 to 98°]", "Na2": "6 O (2 at 2.33, 2 at 2.38 and 2 at 2.43 Å) [NaO₆ octahedron, angles 80 to 104°]", "Li": "6 O (2 at 2.05 and 4 at 2.47 Å, the nearest two 180° apart) [LiO₆ octahedron, uneven bonds, angles 81 to 99°]", "Sn": "6 O (2 at 2.07, 2 at 2.10 and 2 at 2.11 Å) [SnO₆ octahedron, angles 81 to 96°]", "O1": "1 Li at 2.05 Å, 2 Sn at 2.11 Å and 3 Na (1 at 2.42 and 2 at 2.43 Å)", "O2": "2 Sn at 2.07 and 2.10 Å (99° apart), 3 Na (1 at 2.32, 1 at 2.33 and 1 at 2.38 Å) and 1 Li at 2.47 Å"}, "shortest_distances_of_other_pairs_Å": {"Na–Na": 3.0, "Na–Li": 3.13, "Sn–Sn": 3.18, "Na–Sn": 3.18, "Li–Sn": 3.19}, "lowest_mixture_of_other_formulas": [{"formula": "Na2SnO3", "space_group": "C2/m", "share_of_atoms": 0.75, "formation_energy_eV_per_atom": -1.925, "structure_is_from": "the Materials Project"}, {"formula": "Li2SnO3", "space_group": "C2/c", "share_of_atoms": 0.25, "formation_energy_eV_per_atom": -2.061}], "energy_above_that_mixture_meV_per_atom": 12}, "structure": {"cell": {"a": 5.499, "b": 9.56, "c": 5.522, "beta": 107.14}, "sites": [["Na", "2a", 0, 0, 0], ["Na", "4h", 0, 0.1571, 0.5], ["Li", "2d", 0, 0.5, 0.5], ["Sn", "4g", 0, 0.3333, 0], ["O", "4i", 0.3126, 0, 0.7701], ["O", "8j", 0.2505, 0.3179, 0.7843]], "relaxed_in": "r²SCAN", "before_relaxation": {"source": "a calculated one from the Open Quantum Materials Database", "space_group": "C2/m", "cell": {"a": 5.52, "b": 9.542, "c": 5.476, "beta": 108.13}, "sites": [["Na", "2a", 0, 0, 0], ["Na", "4h", 0, 0.155, 0.5], ["Li", "2d", 0, 0.5, 0.5], ["Sn", "4g", 0, 0.333, 0], ["O", "4i", 0.3059, 0, 0.7648], ["O", "8j", 0.2469, 0.3201, 0.7789]]}}, "notes_on_the_results": {"notes": ["Through its 6 O, Na1 shares edges with 4 Na, 2 Li and 6 Sn, and corners with 4 Na (Na–O–Na 169°) and 2 Li. Through its 6 O, Na2 shares edges with 5 Na, 3 Li and 4 Sn, and corners with 2 Na (Na–O–Na 169°) and 4 Sn. Through its 6 O, Li shares edges with 8 Na and 4 Sn, and corners with 2 Na and 4 Sn. Through its 6 O, Sn shares edges with 7 Na, 2 Li and 3 Sn, and corners with 4 Na and 2 Li.", "The crystal lies 20 meV per atom above another structure of this formula, one from Alexandria in space group C2/m too but with its atoms arranged differently. That structure has a formation energy of −1.967 eV per atom and 11.5 Å³ per atom, and is listed with 12 atoms in its primitive cell. On its own mesh of k-points, that structure's gap is 3.6 eV in r²SCAN.", "No moments survive from a start with parallel spins.", "The band gap is indirect, from a point near k = (0.44, 0.54, 0.11) to Γ. The least direct gap lies at Γ. Here k is in the reciprocal axes of the conventional cell."]}, "run_times": {"relaxation_and_ground_state": ["The learned potential PET-MAD, first guess at the structure, which DFT may not use (12 atoms): 13 s on 4 vCPUs (Intel Xeon).", "r²SCAN single point, 3 runs (12 atoms): from 9 s (36 k-points) to 28 s (288 k-points) on 4 vCPUs (Intel Xeon), summing to 60 s.", "r²SCAN relaxation (12 atoms, 80 k-points, 6 steps): 23 s on 4 vCPUs (Intel Xeon).", "r²SCAN single point with band energies (12 atoms, 80 k-points, bands at 150 k-points): 7 s on 16 vCPUs (Intel Xeon).", "r²SCAN single point with band energies, 2 runs (12 atoms, 80 k-points): 8 s (bands at 17 k-points) and 10 s (bands at 22 k-points) on 4 vCPUs (Intel Xeon).", "r²SCAN+SOC single point with band energies (12 atoms, 36 k-points, bands at 13 k-points): 6 s on 16 vCPUs (Intel Xeon).", "Together these used 11 vCPU-minutes."]}}